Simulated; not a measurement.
{"material": "amorphous SiO₂", "defect": "Cr in place of Si", "method": "These results are calculated by density functional theory, in the hybrid HSE06 unless a key names another functional. The film is modelled by 6 periodic cells, with no surface, which were chosen from 12 for a low energy, a wide gap and few dangling bonds. First the learned potential PET-MAD-S 1.6 quenched them from the melt at about 80 K/ps, with springs to keep hot anions from pairing. r²SCAN then aged each by keeping whichever of over 100 local disturbances lowered it, and r²SCAN+rVV10 relaxed it to zero stress. Plain r²SCAN then relaxed its atoms once more. Each site is a random Si atom of a cell. The film only relaxes about the defect, and isn't melted or annealed with it, so an impurity that was there during growth may be bonded otherwise. Our plane-wave PAW DFT code relaxed each charge at fixed volume and spin, first in r²SCAN (500 eV) from distorted starts and from the neighbouring charges' structures, and then in HSE06 (450 eV) from the best of those, at the k-point (¼, ¼, ¼), with Γ too for the band edges. Spin–orbit coupling and zero-point motion are left out. Charged cells have Kumagai and Oba's correction, and vertical levels that of Gake et al., both in our own code, with the film's dielectric constants from perturbation theory in r²SCAN, at Γ in one to three of its cells.", "known_error": "In our tests, mostly on vacancies, H and main-group guests in oxides and nitrides, a site's thermodynamic level in HSE06 moved by 0.05 eV in VASP at the same structures (root mean square), by 0.2 in a cell four times as large, and by 0.2 with 60% more starts, which moved a mean of six sites by 0.1. Most hardly moved, and a few by 1 eV or more. Those starts moved HSE06's vertical levels by 0.4 eV, and formation energies in both HSE06 and r²SCAN by 0.2, apart from two sites in Si₃N₄. Where we compared them, HSE06's gaps of such cells lay from about 1.5 eV under measured ones (SiO₂ and AlN) to about 1 over (Nb₂O₅), so whether a level near an edge is in a real film's gap isn't settled.", "check_against_measurements": "In HSE06, eleven vertical levels in amorphous oxides were 0.9 eV from measured absorption, photoemission and detrapping energies (root mean square), which misses our bar of 0.6, though an absorption also has the attraction that these leave out. The error in a change was 1.2 eV, against 2.1 for predicting none. HSE06's thermodynamic levels in two silicate glasses failed against redox potentials in melts: under 80% of pairs were in order, and changes were worse than predicting none. A melt compensates each charge and these cells don't, and the errors follow the defect's charge, by about 1 eV for each unit.", "warnings": ["Some of these results are doubtful; see the notes after them."], "definitions": "A level is the Fermi level at which two relaxed charges are equal in energy, whatever barrier lies between them. A vertical level keeps the atoms of its first charge, and has no attraction between electron and hole. Each method's edges are its own highest filled and lowest empty levels of the same cell with nothing added. They can be tail states, and they and the film's own traps can lie on the miscoordinated atoms that a fast quench leaves. U is the level at which a charge gains an electron less that at which it loses one. It is given only at sites where every carrier is on or beside the defect, and the spin on the Cr changes in both steps with no bond between anions made or broken, so its mean needn't be the difference of the mean levels. A carrier counts as spread if under about half of it lies in a sphere of 15 atoms' volume. So small a cell can't hold a shallow, hydrogen-like state. A state with no unpaired electron is spin-restricted. Each method has its own state of each charge, which is the lowest that it found, except that one with a spread carrier has to be 0.7 eV lower to count, and one with a carrier trapped elsewhere 0.5 eV. Charges that weren't tried can be lower, as the film itself can trap further carriers. A bond is any contact within 0.45 Å of the covalent radii's sum that no third atom bridges at over 80°. Formation energies have the Fermi level at the method's own valence edge, and exchange atoms with bcc Cr and Si. They leave out what the glass itself gained, where undoing the defect shows a gain. If the Cr held all the change, its formal valence would be the charge plus 4. An atom's spin or share is that in its Voronoi cell.", "charges_tried": ["+2", "+1", "0", "−1", "−2"], "site": "2 of 6", "place_angstrom": [9.36, 7.51, 1.93], "bonds_of_the_Si_that_was_there_in_r2scan": "O at 1.61, O at 1.62, O at 1.62, O at 1.64 Å", "the_host_cells_atoms_by_number_of_bonds_in_r2scan": {"O": {"2": 72}, "Si": {"4": 36}}, "structure_before_relaxing_made_from_the_r2scan_host": {"lattice_angstrom": [[11.727, 0.015, -0.007], [0.015, 11.403, 0.171], [-0.007, 0.171, 11.573]], "positions_angstrom": {"O1": [3.82, 2.45, 1.67], "O2": [4.86, 1.62, 11.24], "O3": [5.85, 9.45, 1.54], "O4": [7.17, 10.68, 3.38], "O5": [0.85, 3.22, 7.81], "O6": [8.36, 8.76, 2.03], "O7": [6.43, 3.31, 5.99], "O8": [9.11, 4.17, 11.43], "O9": [11.18, 3.27, 10.03], "O10": [3.22, 9.47, 1.35], "O11": [8.32, 3.77, 4.19], "O12": [1.16, 5.36, 11.24], "O13": [7.91, 1.78, 7.53], "O14": [8.79, 6.46, 0.84], "O15": [11.63, 5.28, 2.88], "O16": [5.78, 6.83, 11.23], "O17": [3.09, 5.37, 9.44], "O18": [7.32, 2.04, 10.7], "O19": [3.64, 5.29, 0.4], "O20": [8.17, 5.28, 6.36], "O21": [9.35, 11.15, 6.89], "O22": [2.46, 0.52, 0.26], "O23": [4.16, 6.84, 4.23], "O24": [1.59, 3.27, 2.78], "O25": [9.71, 1.6, 11.51], "O26": [4.35, 0.02, 2.32], "O27": [10.11, 4.2, 7.78], "O28": [1.82, 3.36, 5.32], "O29": [9.74, 2.1, 5.67], "O30": [3.39, 2.97, 7.4], "O31": [10.5, 1.63, 8.13], "O32": [2.71, 7.66, 7.98], "O33": [7.91, 6.12, 9.99], "O34": [2.26, 5.29, 6.94], "O35": [10.15, 9.5, 11.03], "O36": [11.37, 3.28, 1.02], "O37": [10.45, 6.17, 10.46], "O38": [9.48, 6.71, 3.33], "O39": [6.07, 1.78, 3.05], "O40": [0.41, 8.67, 6.94], "O41": [2.91, 10.07, 10.35], "O42": [8.49, 11.21, 10.05], "O43": [2.39, 10.21, 7.74], "O44": [5.48, 5.63, 2.1], "O45": [10.49, 5.0, 5.21], "O46": [3.56, 0.79, 8.89], "O47": [9.61, 8.83, 5.98], "O48": [8.69, 1.38, 3.32], "O49": [3.83, 4.37, 3.79], "O50": [10.86, 8.05, 1.54], "O51": [5.88, 4.16, 11.47], "O52": [2.65, 8.63, 5.55], "O53": [0.72, 6.24, 8.84], "O54": [0.58, 7.9, 10.9], "O55": [0.8, 9.96, 0.5], "O56": [4.88, 9.89, 8.46], "O57": [7.2, 9.56, 7.13], "O58": [11.51, 7.32, 4.8], "O59": [6.25, 5.4, 4.52], "O60": [7.83, 11.16, 0.94], "O61": [7.63, 8.71, 10.56], "O62": [7.03, 0.81, 5.27], "O63": [10.34, 6.71, 7.13], "O64": [10.8, 2.86, 3.47], "O65": [5.33, 1.24, 7.14], "O66": [3.54, 1.84, 4.09], "O67": [5.32, 2.93, 9.14], "O68": [4.46, 9.29, 3.81], "O69": [5.12, 8.33, 6.26], "O70": [9.31, 9.15, 8.58], "O71": [6.15, 7.63, 8.66], "O72": [2.7, 3.19, 10.94], "Si73": [8.33, 0.85, 11.11], "Si74": [0.28, 6.41, 10.38], "Si75": [0.06, 3.68, 2.53], "Si76": [5.88, 2.74, 10.65], "Si77": [4.47, 9.85, 2.3], "Si78": [10.8, 6.07, 4.03], "Si79": [5.82, 8.86, 7.63], "Si80": [11.47, 8.79, 0.22], "Si81": [9.37, 1.3, 7.03], "Si82": [6.67, 1.8, 6.49], "Si83": [3.46, 10.57, 8.91], "Si84": [10.33, 3.1, 11.4], "Si85": [8.88, 9.63, 10.06], "Si86": [6.84, 7.34, 10.1], "Si87": [11.11, 3.1, 8.43], "Si88": [3.4, 1.83, 0.23], "Si89": [8.82, 9.66, 7.13], "Si90": [2.02, 8.8, 7.04], "Si91": [7.33, 9.98, 1.93], "Si92": [4.92, 5.55, 3.63], "Si93": [2.36, 10.31, 0.25], "Si94": [4.12, 8.26, 4.99], "Si95": [10.93, 7.91, 6.2], "Si96": [4.49, 1.52, 2.82], "Si97": [7.23, 0.81, 3.68], "Si98": [7.3, 4.45, 5.26], "Si99": [9.41, 2.56, 4.17], "Si100": [9.04, 5.75, 11.09], "Si101": [2.69, 3.24, 3.97], "Si102": [2.24, 6.15, 8.3], "Si103": [2.64, 4.81, 10.9], "Si104": [4.38, 2.0, 8.19], "Si105": [5.25, 5.38, 0.51], "Si106": [9.77, 5.28, 6.65], "Si107": [2.07, 3.68, 6.87], "Cr108": [9.36, 7.51, 1.93]}}, "gap_in_hse06_ev": 7.51, "gap_in_r2scan_ev": 6.36, "levels": [{"charges": "+2/+1", "above_valence_edge_in_hse06_ev": -0.49, "below_conduction_edge_in_hse06_ev": 8.0, "above_valence_edge_in_r2scan_ev": -0.71, "notes_on_hse06": ["Here it lies below the valence edge, so charge +2 is at best metastable."]}, {"charges": "+1/0", "above_valence_edge_in_hse06_ev": 1.4, "below_conduction_edge_in_hse06_ev": 6.11, "above_valence_edge_in_r2scan_ev": 1.05}, {"charges": "0/−1", "above_valence_edge_in_hse06_ev": 4.31, "below_conduction_edge_in_hse06_ev": 3.2, "above_valence_edge_in_r2scan_ev": 3.8}, {"charges": "−1/−2", "above_valence_edge_in_hse06_ev": 6.73, "below_conduction_edge_in_hse06_ev": 0.78, "above_valence_edge_in_r2scan_ev": 6.08}], "vertical_levels": [{"from_charge": "+2", "to_charge": "+1", "above_valence_edge_in_hse06_ev": 0.66, "below_conduction_edge_in_hse06_ev": 6.85}, {"from_charge": "+1", "to_charge": "0", "above_valence_edge_in_hse06_ev": 2.55, "below_conduction_edge_in_hse06_ev": 4.96}, {"from_charge": "0", "to_charge": "+1", "above_valence_edge_in_hse06_ev": 0.29, "below_conduction_edge_in_hse06_ev": 7.22}, {"from_charge": "0", "to_charge": "−1", "above_valence_edge_in_hse06_ev": 5.96, "below_conduction_edge_in_hse06_ev": 1.55}, {"from_charge": "−1", "to_charge": "0", "above_valence_edge_in_hse06_ev": 2.71, "below_conduction_edge_in_hse06_ev": 4.8}, {"from_charge": "−1", "to_charge": "−2", "above_valence_edge_in_hse06_ev": 8.36, "below_conduction_edge_in_hse06_ev": -0.84, "notes_on_hse06": ["Here it lies within the conduction band."]}, {"from_charge": "−2", "to_charge": "−1", "above_valence_edge_in_hse06_ev": 5.12, "below_conduction_edge_in_hse06_ev": 2.39}], "u_by_charge_in_hse06_ev": {"+1": 1.88, "0": 2.92, "−1": 2.42}, "states_in_hse06": [{"charge": "+2", "unpaired_electrons": 0, "formation_energy_in_r2scan_ev": 3.3, "correction_included_in_hse06_ev": 1.75, "bonds_of_the_added_Cr": "O at 1.63, O at 1.63, O at 1.63, O at 1.63 Å", "other_minima": [{"uncorrected_energy_over_this_in_hse06_ev": 0.02, "unpaired_electrons": 2, "carriers": "some trapped elsewhere in the film"}], "unpaired_electrons_tried_in_either_method": [0, 2], "starts": {"HSE06": 2, "r²SCAN": 14}, "largest_force_ev_per_angstrom": 0.023, "relaxed_positions_of_atoms_that_moved_over_0.15_angstrom": {"Si78": [10.92, 5.98, 4.12], "Si80": [11.51, 8.87, 0.09], "Si91": [7.21, 10.09, 1.91], "Si100": [9.06, 5.66, 10.95]}}, {"charge": "+1", "unpaired_electrons": 1, "carriers": "on or beside the defect", "lowest_of_the_charges_tried_at_fermi_levels": "below 1.40 eV", "formation_energy_in_r2scan_ev": 2.59, "correction_included_in_hse06_ev": 0.47, "bonds_of_the_added_Cr": "O at 1.67, O at 1.68, O at 1.68, O at 1.70 Å", "atoms_with_most_spin": [{"atom": "Cr108", "spin": 0.95}], "unpaired_electrons_tried_in_either_method": [1], "starts": {"HSE06": 1, "r²SCAN": 7}, "largest_force_ev_per_angstrom": 0.013}, {"charge": "0", "unpaired_electrons": 2, "carriers": "on or beside the defect", "lowest_of_the_charges_tried_at_fermi_levels": "above 1.40 eV and below 4.31 eV", "formation_energy_in_r2scan_ev": 3.64, "bonds_of_the_added_Cr": "O at 1.73, O at 1.74, O at 1.75, O at 1.77 Å", "atoms_with_most_spin": [{"atom": "Cr108", "spin": 1.79}], "unpaired_electrons_tried_in_either_method": [0, 2], "starts": {"HSE06": 1, "r²SCAN": 10}, "largest_force_ev_per_angstrom": 0.03, "relaxed_positions_of_atoms_that_moved_over_0.15_angstrom": {"O14": [8.71, 6.33, 0.81], "O38": [9.44, 6.61, 3.46], "O60": [7.71, 11.26, 0.95]}}, {"charge": "−1", "unpaired_electrons": 3, "carriers": "on or beside the defect", "lowest_of_the_charges_tried_at_fermi_levels": "above 4.31 eV and below 6.73 eV", "formation_energy_in_r2scan_ev": 7.44, "correction_included_in_hse06_ev": 0.35, "bonds_of_the_added_Cr": "O at 1.84, O at 1.86, O at 1.86, O at 1.87 Å", "atoms_with_most_spin": [{"atom": "Cr108", "spin": 2.75}], "unpaired_electrons_tried_in_either_method": [1, 3], "starts": {"HSE06": 1, "r²SCAN": 15}, "largest_force_ev_per_angstrom": 0.033, "relaxed_positions_of_atoms_that_moved_over_0.15_angstrom": {"O6": [8.43, 9.18, 1.65], "O14": [8.59, 6.33, 0.89], "O18": [7.34, 2.13, 10.48], "O37": [10.45, 6.22, 10.61], "O38": [9.41, 6.41, 3.53], "O45": [10.62, 4.87, 5.36], "O50": [10.98, 8.16, 1.66], "O60": [7.47, 11.54, 0.95], "Si78": [10.8, 5.94, 4.12], "Si91": [7.24, 10.18, 1.82], "Cr108": [9.26, 7.57, 2.06]}}, {"charge": "−2", "unpaired_electrons": 4, "carriers": "on or beside the defect", "lowest_of_the_charges_tried_at_fermi_levels": "above 6.73 eV", "formation_energy_in_r2scan_ev": 13.53, "correction_included_in_hse06_ev": 1.55, "bonds_of_the_added_Cr": "O at 1.96, O at 1.97, O at 2.03, O at 2.04 Å", "atoms_with_most_spin": [{"atom": "Cr108", "spin": 3.7}], "unpaired_electrons_tried_in_either_method": [0, 2, 4], "starts": {"HSE06": 1, "r²SCAN": 15}, "largest_force_ev_per_angstrom": 0.026, "relaxed_positions_of_atoms_that_moved_over_0.15_angstrom": {"O3": [5.68, 9.67, 1.4], "O5": [0.69, 2.99, 7.71], "O6": [8.3, 9.23, 1.3], "O12": [1.16, 5.31, 11.4], "O13": [7.76, 1.67, 7.5], "O14": [8.24, 6.23, 0.9], "O18": [7.38, 2.14, 10.43], "O26": [4.15, 0.04, 2.5], "O28": [1.86, 3.51, 5.35], "O30": [3.25, 3.1, 7.52], "O31": [10.29, 1.6, 8.22], "O34": [1.81, 5.31, 7.16], "O35": [10.29, 9.3, 10.99], "O37": [10.42, 6.25, 10.91], "O38": [9.37, 6.4, 3.57], "O42": [8.51, 11.15, 10.27], "O45": [10.64, 4.86, 5.36], "O50": [10.94, 8.61, 1.97], "O53": [0.62, 6.53, 9.2], "O54": [0.67, 7.87, 11.48], "O55": [0.76, 10.18, 0.34], "O60": [7.41, 11.67, 0.97], "O61": [7.63, 8.66, 10.38], "O65": [5.16, 1.39, 6.99], "O70": [9.39, 9.29, 8.63], "Si74": [0.24, 6.5, 10.78], "Si80": [11.47, 8.92, 0.53], "Si91": [7.2, 10.22, 1.71], "Si100": [8.9, 5.74, 11.23], "Si102": [2.02, 6.24, 8.46], "Si107": [1.89, 3.71, 6.93], "Cr108": [9.15, 7.63, 2.05]}}], "notes_on_the_results": {"warnings": ["HSE06 often shares a hole between two O in silica, as at five of our six sites of Al there, where spin resonance finds it on one."]}}